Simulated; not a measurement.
{"property": "hyperfine couplings of a paramagnetic defect, as ESR and ENDOR would see them", "host": "β-Ga₂O₃", "formula": "Ga2O3", "defect": "Si on a site of Ga next to an interstitial O", "symbol": "Si_Ga–O_i", "charge": 0, "spin_S": "1/2", "lies_on": "site 1 of Ga's 2 kinds (4 O at a mean 1.84 Å in the crystal)", "method": "Every coupling is calculated by DFT, and not measured, in the plane-wave PAW program VASP 6.6.1 (a patched build), with the tensors as in Szász, Hornos, Marsman and Gali (Phys. Rev. B 88, 075202). Each is under its method's name: the screened hybrid HSE06; DD-PBE0, an unscreened hybrid with a share of 1/ε∞ = 0.265 of exact exchange (with ε∞ from r²SCAN in our DFT code); the meta-GGA r²SCAN; or the GGA PBEsol. With less exact exchange a trapped carrier tends to spread further. The cell has 170 sites, on r²SCAN's lattice from our DFT code, with the Γ point alone, a cutoff of 405 eV and the PAW files Ga_d_GW, O and Si_GW. The starting structure and the spin came from an earlier search over sites, shapes and spins, in r²SCAN and HSE06 in our DFT code. HSE06 relaxed it at that spin, aiming at forces under 0.05 eV/Å. Each method was then made self-consistent at that one structure and spin, from HSE06's orbitals. The contact term includes VASP's perturbative term for the core's polarisation at O, which VASP finds with a GGA's potential in every method. It leaves out the frozen core's polarisation at Ga and Si. The calculation is scalar-relativistic, with no spin–orbit coupling, and so has no g shift and no orbital term. It has no vibrations either. Nuclear spins, moments and abundances are from EasySpin's table, after Stone (IAEA INDC(NDS)-0658 and 0650).", "lab_check": "For nuclei other than transition-metal guests' own, the method passed its check against 73 measured couplings of 45 centres: HSE06's median error in a coupling's size was 7%, with 65 within 30%. DD-PBE0's was 7%, r²SCAN's 10% and PBEsol's 19%. HSE06's median error in 16 measured quadrupole couplings' sizes was 8%, and 58 of 71 centres had the point group of their source's model. Signs weren't checked, and many of the measured values were read from abstracts or from others' tables. Another 8 measured centres have no finished calculation.", "known_error": "In tests in HSE06 on a few centres, the largest coupling of the atom with the most spin changed by up to 7% in a cell twice as large (5 centres, in SiC, AlN, Si₃N₄ and HfO₂), by up to 3% with a higher cutoff and finer grids (9 centres), and by under 1% when relaxed further (10). In the first two of those tests, weaker couplings changed by up to 11% and 6%. All of those were at the Γ point. For five more centres in smaller cells of InGaZnO₄, In₂O₃ and ZnO, three of them at a mean-value point, the higher cutoff and finer grids changed none by over 4%. In narrower gaps the spin reaches further, and the errors are larger: for Se⁺ in Si, in PBEsol, 512 sites on a mesh changed the nearest Si's coupling by about 20%, and a weaker one by over a factor of two. Each PAW file was tested on a few small radicals or free ions, against all-electron X2C in PySCF in the same functional, with the coupling's operator by our own code. Each isotope below has VASP's error in a for the worst test with s-like spin, and for the worst with pure p or d spin, whose a comes from polarisation alone, where there was such a test. Those errors are percentages of the all-electron HSE06 value, and a positive one lies on the side away from zero. With p or d spin, much of r²SCAN's and PBEsol's difference from HSE06 in a is this error in the core's treatment, so b and the atoms' spins compare the functionals more fairly. The field gradients weren't tested in that way. Quadrupole couplings of B, Zn, Ga, Ge and In may be somewhat off. Searching 61 defects again, with three times the random moves, found a lower state at 7 of their 183 stable charges (4%).", "definitions": "Couplings are for H = S·A·I, with the state's whole spin S, and include the sign of the isotope's magnetic moment. The isotropic part a is the contact term. The axial part b is half of the dipolar principal value of largest size, so an axial tensor has a + 2b along its axis and a − b across it. At g = 2, 28.0 MHz splits a line by 1 mT. Vzz is the electric field gradient's principal value of largest size, and η is |Vxx − Vyy|/|Vzz|. In the methods other than HSE06, b and Vzz are from the principal values whose axes lie nearest to HSE06's. An atom's spin is the net spin, in electrons, of all the space that is nearer to it than to any other atom, so a vacancy's is shared among its neighbours. The parts by angular momentum are those within its PAW sphere, which misses much of a diffuse orbital and can take in some of a neighbour's. Places are in Å from the defect's middle. They and the axes are in the Cartesian frame of the primitive cell below. A small v is a vacancy.", "notes": ["In the search this charge was never the lowest, at any Fermi level in the gap, so it would be seen only out of equilibrium, as after light or irradiation."], "structure_in_HSE06": {"in_words": "One Si lies on a 4-fold site of Ga, with 5 O at 1.69 to 1.76 Å. One O lies between the sites, with 1 Si at 1.70 Å, 3 O at 2.01 to 2.41 Å and 3 Ga at 2.40 to 2.60 Å. Those two atoms are 1.70 Å apart.", "atoms_as_element_x_y_z_spin": ["Si 0.63 -0.34 0.46 -0.01", "O -0.63 0.34 -0.46 0.66", "O 1.63 0.97 0.83 0.00", "O 1.55 -1.73 0.84 0.00", "O 0.99 -0.52 -1.26 0.25", "O -0.48 -0.44 1.82 0.00", "O -2.56 1.19 0.11 0.11", "Ga -2.52 1.12 -1.72 0.00", "Ga 0.72 1.13 -2.40 -0.01", "Ga -2.50 -0.41 1.19 0.00", "O 0.38 2.67 -1.26 0.00"]}, "spin_on_all_atoms_by_element": {"HSE06": {"Ga": -0.02, "O": 1.03, "Si": -0.01}, "DD-PBE0": {"Ga": -0.02, "O": 1.03, "Si": -0.01}, "r²SCAN": {"Ga": -0.01, "O": 1.03, "Si": -0.01}, "PBEsol": {"Ga": -0.01, "O": 1.01, "Si": -0.01}}, "isotopes": {"¹⁷O": {"I": "5/2", "γ/2π_MHz/T": -5.774, "Q_barn": -0.0256, "natural_abundance_percent": 0.038, "tests_on_radicals": {"with s-like spin": {"all_electron_a_in_HSE06_MHz": -275, "VASP's_error_percent": {"HSE06": 3, "r²SCAN": 15, "PBEsol": 6}}, "with pure p spin": {"all_electron_a_in_HSE06_MHz": -58.8, "VASP's_error_percent": {"HSE06": 5, "r²SCAN": 69, "PBEsol": 19}}, "VASP's_error_in_b_in_HSE06_percent": 2}}, "²⁹Si": {"I": "1/2", "γ/2π_MHz/T": -8.465, "natural_abundance_percent": 4.6832, "tests_on_radicals": {"with s-like spin": {"all_electron_a_in_HSE06_MHz": -416, "VASP's_error_percent": {"HSE06": 1, "r²SCAN": -5, "PBEsol": 2}}, "with pure p spin": {"all_electron_a_in_HSE06_MHz": -145, "VASP's_error_percent": {"HSE06": 3, "r²SCAN": -15, "PBEsol": 8}}, "VASP's_error_in_b_in_HSE06_percent": -1}}, "⁶⁹Ga": {"I": "3/2", "γ/2π_MHz/T": 10.248, "Q_barn": 0.171, "natural_abundance_percent": 60.108, "tests_on_radicals": {"with s-like spin": {"all_electron_a_in_HSE06_MHz": 1783, "VASP's_error_percent": {"HSE06": -1, "r²SCAN": -3, "PBEsol": 0}}, "with pure p spin": {"all_electron_a_in_HSE06_MHz": -310, "VASP's_error_percent": {"HSE06": 22, "r²SCAN": 31, "PBEsol": 5}}, "VASP's_error_in_b_in_HSE06_percent": -2}}}, "about_the_shells": "No symmetry was imposed on the runs. The approximate point group has those of the crystal's operations that keep the nearby atoms within 0.07 Å (0.2 Å in a flexible network, if its bonds match), and the main spins and their couplings within 15%, in HSE06 or on a mesh if one was run. Spins and tensors are averaged over it, since the supercell and its k-point often have less symmetry than the defect. Where they split like nuclei by more than that, the group found is too low. A shell is the nuclei of one element that lie about as far from the defect's middle and whose principal values match within about 5% of the largest, by symmetry or by chance. Its values are their mean, and its place, neighbours and axis are those of one of them. Only the defect's own atoms, those with the most spin and the most strongly coupled are given, and none that lies nearly as close to the defect's image in the next cell. The values are for one frozen structure, whose spin can be gathered on fewer atoms than ESR finds. A real centre that hops or tunnels between like distortions shows their average, and one on another of the host's sites may differ.", "approximate_point_group": "C1", "shells": [{"nucleus": "¹⁷O", "count": 1, "role": "the defect's own and the one with the most spin in HSE06", "place_Å": "-0.63 0.34 -0.46", "neighbours": "1 Si at 1.70 Å", "spin_on_each_atom": {"HSE06": 0.662, "DD-PBE0": 0.668, "r²SCAN": 0.627, "PBEsol": 0.571}, "spin_in_its_sphere_in_HSE06": {"s": 0.01, "p": 0.586}, "isotropic_a_MHz": {"HSE06": -40.5, "DD-PBE0": -40.3, "r²SCAN": -80.9, "PBEsol": -24.8}, "core's_part_of_a_in_HSE06_MHz": 97.8, "axial_b_MHz": {"HSE06": -113, "DD-PBE0": -114, "r²SCAN": -108, "PBEsol": -96.1}, "principal_values_in_HSE06_MHz": [-267, 73.4, 71.8], "axis_of_b_in_HSE06": "0.70 -0.37 -0.61", "quadrupole_coupling_eQVzz/h_MHz": {"HSE06": -9.21, "DD-PBE0": -9.37, "r²SCAN": -8.36, "PBEsol": -7.02}, "η_in_HSE06": 0.56}, {"nucleus": "²⁹Si", "count": 1, "role": "the defect's own", "place_Å": "0.63 -0.34 0.46", "from_the_nearest_atom_with_the_most_spin_Å": 1.7, "neighbours": "5 O at 1.69 to 1.76 Å", "spin_on_each_atom": {"HSE06": -0.013, "DD-PBE0": -0.013, "r²SCAN": -0.012, "PBEsol": -0.009}, "spin_in_its_sphere_in_HSE06": {"s": -0.004, "p": -0.007, "d": -0.001}, "isotropic_a_MHz": {"HSE06": 36.9, "DD-PBE0": 37.6, "r²SCAN": 33.0, "PBEsol": 27.8}, "axial_b_MHz": {"HSE06": -1.41, "DD-PBE0": -1.42, "r²SCAN": -1.25, "PBEsol": -1.29}, "principal_values_in_HSE06_MHz": [39.3, 37.4, 34.1], "axis_of_b_in_HSE06": "0.79 -0.53 0.30"}, {"nucleus": "¹⁷O", "count": 1, "place_Å": "0.99 -0.52 -1.26", "from_the_nearest_atom_with_the_most_spin_Å": 2.01, "neighbours": "1 Si at 1.76 Å, 2 Ga at 1.92 to 2.02 Å and 1 O at 2.01 Å", "spin_on_each_atom": {"HSE06": 0.245, "DD-PBE0": 0.243, "r²SCAN": 0.254, "PBEsol": 0.263}, "spin_in_its_sphere_in_HSE06": {"s": 0.009, "p": 0.219}, "isotropic_a_MHz": {"HSE06": -58.5, "DD-PBE0": -59.4, "r²SCAN": -66.9, "PBEsol": -44.4}, "core's_part_of_a_in_HSE06_MHz": 37.7, "axial_b_MHz": {"HSE06": -44.4, "DD-PBE0": -44.1, "r²SCAN": -45.4, "PBEsol": -45.2}, "principal_values_in_HSE06_MHz": [-147, -14.2, -14.0], "axis_of_b_in_HSE06": "0.88 -0.41 -0.24", "quadrupole_coupling_eQVzz/h_MHz": {"HSE06": -2.29, "DD-PBE0": -2.29, "r²SCAN": -2.15, "PBEsol": -2.12}, "η_in_HSE06": 0.94}, {"nucleus": "¹⁷O", "count": 1, "place_Å": "-2.56 1.19 0.11", "from_the_nearest_atom_with_the_most_spin_Å": 2.18, "neighbours": "3 Ga at 1.84 to 1.93 Å", "spin_on_each_atom": {"HSE06": 0.107, "DD-PBE0": 0.105, "r²SCAN": 0.123, "PBEsol": 0.141}, "spin_in_its_sphere_in_HSE06": {"s": 0.005, "p": 0.095}, "isotropic_a_MHz": {"HSE06": -36.4, "DD-PBE0": -36.9, "r²SCAN": -40.6, "PBEsol": -30.3}, "core's_part_of_a_in_HSE06_MHz": 16.3, "axial_b_MHz": {"HSE06": -19.7, "DD-PBE0": -19.3, "r²SCAN": -22.1, "PBEsol": -23.8}, "principal_values_in_HSE06_MHz": [-75.8, -16.9, -16.6], "axis_of_b_in_HSE06": "0.94 -0.33 -0.10", "quadrupole_coupling_eQVzz/h_MHz": {"HSE06": 4.87, "DD-PBE0": 4.9, "r²SCAN": 4.47, "PBEsol": 4.19}, "η_in_HSE06": 0.26}, {"nucleus": "⁶⁹Ga", "count": 1, "place_Å": "0.72 1.13 -2.40", "from_the_nearest_atom_with_the_most_spin_Å": 2.49, "neighbours": "6 O at 1.93 to 2.10 Å", "spin_on_each_atom": {"HSE06": -0.007, "DD-PBE0": -0.007, "r²SCAN": -0.006, "PBEsol": -0.004}, "spin_in_its_sphere_in_HSE06": {"s": -0.002, "p": -0.004, "d": -0.001}, "isotropic_a_MHz": {"HSE06": -37.0, "DD-PBE0": -37.8, "r²SCAN": -30.6, "PBEsol": -20.7}, "axial_b_MHz": {"HSE06": -1.46, "DD-PBE0": -1.51, "r²SCAN": -1.27, "PBEsol": -0.62}, "principal_values_in_HSE06_MHz": [-39.9, -36.0, -35.1], "axis_of_b_in_HSE06": "0.29 0.70 -0.66", "quadrupole_coupling_eQVzz/h_MHz": {"HSE06": 21.0, "DD-PBE0": 21.1, "r²SCAN": 20.5, "PBEsol": 20.4}, "η_in_HSE06": 0.45}, {"nucleus": "⁶⁹Ga", "count": 1, "place_Å": "0.76 -1.99 -2.47", "from_the_nearest_atom_with_the_most_spin_Å": 3.38, "neighbours": "6 O at 1.92 to 2.09 Å", "spin_on_each_atom": {"HSE06": -0.001, "DD-PBE0": -0.001, "r²SCAN": -0.001, "PBEsol": 0.0}, "spin_in_its_sphere_in_HSE06": {"s": -0.001, "p": -0.001, "d": 0.001}, "isotropic_a_MHz": {"HSE06": -23.4, "DD-PBE0": -23.2, "r²SCAN": -26.3, "PBEsol": -22.4}, "axial_b_MHz": {"HSE06": 0.9, "DD-PBE0": 0.89, "r²SCAN": 0.9, "PBEsol": 1.12}, "principal_values_in_HSE06_MHz": [-24.5, -24.2, -21.6], "axis_of_b_in_HSE06": "0.48 0.70 0.53", "quadrupole_coupling_eQVzz/h_MHz": {"HSE06": -12.9, "DD-PBE0": -12.9, "r²SCAN": -12.5, "PBEsol": -12.4}, "η_in_HSE06": 0.63}, {"nucleus": "⁶⁹Ga", "count": 1, "place_Å": "-2.50 -0.41 1.19", "from_the_nearest_atom_with_the_most_spin_Å": 2.6, "neighbours": "6 O at 1.93 to 2.12 Å", "spin_on_each_atom": {"HSE06": -0.004, "DD-PBE0": -0.004, "r²SCAN": -0.003, "PBEsol": -0.002}, "spin_in_its_sphere_in_HSE06": {"s": -0.001, "p": -0.003}, "isotropic_a_MHz": {"HSE06": -21.3, "DD-PBE0": -21.6, "r²SCAN": -19.8, "PBEsol": -14.9}, "axial_b_MHz": {"HSE06": -0.5, "DD-PBE0": -0.52, "r²SCAN": -0.51, "PBEsol": -0.29}, "principal_values_in_HSE06_MHz": [-22.3, -21.1, -20.4], "axis_of_b_in_HSE06": "0.33 0.80 -0.50", "quadrupole_coupling_eQVzz/h_MHz": {"HSE06": -15.7, "DD-PBE0": -15.8, "r²SCAN": -15.0, "PBEsol": -14.5}, "η_in_HSE06": 0.39}, {"nucleus": "¹⁷O", "count": 1, "place_Å": "2.68 -2.01 -2.22", "from_the_nearest_atom_with_the_most_spin_Å": 4.43, "neighbours": "3 Ga at 1.81 to 1.94 Å", "spin_on_each_atom": {"HSE06": 0.017, "DD-PBE0": 0.016, "r²SCAN": 0.021, "PBEsol": 0.027}, "spin_in_its_sphere_in_HSE06": {"s": 0.001, "p": 0.014}, "isotropic_a_MHz": {"HSE06": -11.3, "DD-PBE0": -11.1, "r²SCAN": -13.8, "PBEsol": -14.4}, "core's_part_of_a_in_HSE06_MHz": 2.23, "axial_b_MHz": {"HSE06": -3.03, "DD-PBE0": -2.92, "r²SCAN": -3.71, "PBEsol": -4.43}, "principal_values_in_HSE06_MHz": [-17.3, -8.29, -8.21], "axis_of_b_in_HSE06": "0.62 -0.58 -0.52", "quadrupole_coupling_eQVzz/h_MHz": {"HSE06": 6.47, "DD-PBE0": 6.47, "r²SCAN": 6.29, "PBEsol": 6.3}, "η_in_HSE06": 0.13}], "agreement_between_methods": {"about": "Each is against HSE06. The overlap is 1 − Σ|s − s′|/Σ(|s| + |s′|) over all atoms, and is 1 where their spins are the same. The counts and the mean are over the shells above that have a principal value of 5 MHz or more in HSE06, and the mean is of the changes' sizes, in the principal value whose axis lies nearest to that of HSE06's largest. DD-PBE0 has nearly HSE06's share of exact exchange in this host, so their agreement is little test.", "DD-PBE0": {"overlap_of_the_atoms'_spins": 0.99, "shells_with_the_same_sign_of_a": "8 of 8", "same_strongest_shell": true, "mean_change_in_the_largest_principal_value_percent": 1}, "r²SCAN": {"overlap_of_the_atoms'_spins": 0.97, "shells_with_the_same_sign_of_a": "8 of 8", "same_strongest_shell": true, "mean_change_in_the_largest_principal_value_percent": 12}, "PBEsol": {"overlap_of_the_atoms'_spins": 0.92, "shells_with_the_same_sign_of_a": "8 of 8", "same_strongest_shell": true, "mean_change_in_the_largest_principal_value_percent": 21}}, "host_crystal": {"space_group": "C2/m", "primitive_cell_Å": ["0.0000 3.0398 0.0000", "-1.3888 0.0000 5.6410", "6.1283 -1.5199 0.0022"], "supercell_matrix": [[-2, -2, -1], [-4, 1, 0], [1, -1, -2]], "nearest_image_Å": 12.6}, "run_times": ["a rough start in PBEsol or PBEsol+U, an HSE06 relaxation, and the couplings in HSE06 and then in the three other methods, in VASP (171 atoms): 6,615 s on 32 vCPUs (AMD EPYC)."]}